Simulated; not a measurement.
{"formula": "Y2Ni4InSn3", "space_group": "P-4m2", "property": "relaxed structure and formation energy", "method": {"name": "r²SCAN", "program": "dft", "known_error": "On alloys and other crystals with few anions or none in our tests, it missed measured formation enthalpies by 0.05 eV per atom and volumes by 1.5% on average. Its competing phases and elements may have used any of our builds. Put on one zero, their energies agreed within 0.13 meV per atom in nine of ten, but about one magnetic run in fifty ended in another state."}, "notes": ["A learned potential took the relaxation's first steps, and DFT finished it. No distortion of lower symmetry was looked for, except any that an order of spins or orbitals brings, so the crystal may be unstable against one.", "The values with spin–orbit coupling rest on a further run, with no atom moved. All the others leave it out.", "The hull is built from a list of measured and predicted phases of these elements, in the same method. Most of those were relaxed by a learned potential and then loosely by DFT, which in a few left the potential's cell as it was.", "In our tests the cohesive energies of 22 transition metals missed by 0.4 eV per atom on average, and a compound carries its elements' errors in proportion.", "The states at the Fermi level are averaged over about 0.1 eV.", "A label such as Ni1 counts that element's sites, in the structure's order.", "Our list of phases has no other structure of this formula, so none was compared.", "r²SCAN puts grey tin, the reference for Sn, about 0.1 eV per atom too far below white tin, the metal (against the real difference in Mehl et al., arXiv:2010.07168). So a metal's formation energy can be about 0.1 eV too high for each Sn atom, as our fit to measured intermetallics also finds, with a wide scatter. That changes its energy above the hull only where elemental Sn is a competing phase."], "values": {"formation_energy_eV_per_atom": -0.487, "energy_above_hull_meV_per_atom": 35, "cohesive_energy_eV_per_atom": 4.39, "band_gap_eV": 0.0, "states_at_fermi_level_per_eV_per_atom": 0.6, "unenhanced_sommerfeld_coefficient_mJ_per_K2_per_mol_of_atoms": 1.41, "density_g_per_cm3": 7.69, "volume_Å3_per_atom": 19.07, "magnetic_order": "none", "formation_energy_with_spin_orbit_eV_per_atom": -0.487, "band_gap_with_spin_orbit_eV": 0.0, "states_at_fermi_level_with_spin_orbit_per_eV_per_atom": 0.6, "dimensions_of_bonding": 3, "is_polar": false, "nearest_neighbours_Å": {"Ni–Sn": 2.44, "Ni–In": 2.56, "Y–Ni": 3.25}, "neighbours": {"Y": "8 Ni (4 at 3.25 and 4 at 3.32 Å), 6 Sn (4 at 3.27 and 2 at 3.43 Å) and 2 In at 3.43 Å [1 more Sn at 3.71 Å]", "Ni1 and Ni2": "4 Sn at 2.52 Å, 4 Ni at 3.06 Å and 4 Y at 3.25 Å", "Ni3": "3 Sn (1 at 2.44 and 2 at 2.56 Å), 2 In at 2.56 Å and 4 Y at 3.32 Å", "In": "4 Ni at 2.56 Å, 4 Sn at 3.06 Å and 4 Y at 3.43 Å [distorted cuboctahedron]", "Sn1": "4 Ni at 2.56 Å, 4 In at 3.06 Å and 4 Y at 3.43 Å [distorted cuboctahedron]", "Sn2": "5 Ni (1 at 2.44 and 4 at 2.52 Å) and 4 Y at 3.27 Å [1 more Y at 3.71 Å]"}, "shortest_distances_of_other_pairs_Å": {"Sn–Sn": 4.0}, "lowest_mixture_of_other_formulas": [{"formula": "YNiSn", "space_group": "Pnma", "share_of_atoms": 0.6, "formation_energy_eV_per_atom": -0.708, "structure_is_from": "the Materials Project"}, {"formula": "Ni2InSn", "space_group": "Pmm2", "share_of_atoms": 0.4, "formation_energy_eV_per_atom": -0.242, "structure_is_from": "our own calculations"}], "energy_above_that_mixture_meV_per_atom": 35}, "structure": {"cell": {"a": 4.328, "c": 10.182}, "sites": [["Y", "2g", 0, 0.5, 0.2385], ["Ni", "1a", 0, 0, 0], ["Ni", "1b", 0.5, 0.5, 0], ["Ni", "2g", 0, 0.5, 0.6339], ["In", "1c", 0.5, 0.5, 0.5], ["Sn", "1d", 0, 0, 0.5], ["Sn", "2g", 0, 0.5, 0.8739]], "relaxed_in": "r²SCAN", "before_relaxation": {"source": "a guess, made by putting other elements into a known structure and scaling its cell", "space_group": "P-4m2", "cell": {"a": 4.303, "c": 10.358}, "sites": [["Y", "2g", 0, 0.5, 0.2487], ["Ni", "1a", 0, 0, 0], ["Ni", "1b", 0.5, 0.5, 0], ["Ni", "2g", 0, 0.5, 0.6326], ["In", "1c", 0.5, 0.5, 0.5], ["Sn", "1d", 0, 0, 0.5], ["Sn", "2g", 0, 0.5, 0.8715]]}}, "notes_on_the_results": {"notes": ["The formation energy is relative to hcp Y (ferromagnetic in r²SCAN, unlike the real metal; the moments lower that metal by about 40 meV per Y atom), ferromagnetic fcc Ni, tetragonal In and grey Sn.", "No lower state came from starting with parallel or opposed spins. The first, coarse run had moments, which died in the relaxation."]}, "run_times": {"relaxation_and_ground_state": ["The learned potential PET-OMat, first guess at the structure, which DFT may not use (10 atoms): 10 s on 4 vCPUs (AMD EPYC).", "r²SCAN single point, 9 runs (10 atoms): from 14 s (196 k-points, light settings) to 32 s (486 k-points) on 4 vCPUs (AMD EPYC), summing to 3.5 min.", "r²SCAN single point, 3 runs (20 atoms, spin-polarised, light settings): from 19 s (96 k-points) to 51 s (128 k-points) on 16 vCPUs (AMD EPYC), summing to 94 s.", "r²SCAN relaxation, 2 runs (10 atoms, 196 k-points, spin-polarised, 4 steps): 15 to 17 s each on 16 vCPUs (AMD EPYC).", "r²SCAN single point with band energies (10 atoms, 256 k-points, bands at 126 k-points): 15 s on 16 vCPUs (AMD EPYC).", "r²SCAN single point with density of states (10 atoms, 147 k-points, 1,176-point k-mesh for the density of states): 38 s on 4 vCPUs (AMD EPYC).", "r²SCAN+SOC single point with density of states (10 atoms, 147 k-points, 1,176-point k-mesh for the density of states): 38 s on 16 vCPUs (AMD EPYC).", "Together these used 65 vCPU-minutes."]}}